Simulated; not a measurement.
{"formula": "CsAgO", "space_group": "I4/mmm", "property": "effective masses", "method": {"name": "r²SCAN+rVV10 without spin–orbit coupling or phonons, as the bare bands' conductivity masses, averaged over each edge's carriers at 300 K", "program": "The DFT code and BoltzTraP2 26.3.1", "known_error": "In our tests against HSE06 with spin–orbit coupling, r²SCAN's mean masses were 8% off for the electrons of 12 semiconductors and 13% off for the holes of nine, which were mostly too light."}, "notes": ["A carrier's mass is the harmonic mean over directions.", "The distance to the next band is the least at one k-point, among the states within 0.1 eV of the edge.", "The remaining notes are on the crystal's structure and ground state.", "A measured crystal that otherwise matches it is reported with a distortion to a lower symmetry, which the calculated one lacks.", "r²SCAN+rVV10 puts Cu's and Ag's filled d levels too high, so such a compound's gap is typically 0.8 to 1.5 eV too narrow, and can close."], "caution": "The crystal's structure or ground state is in some doubt; see the notes after the results.", "structure": {"cell": {"a": 10.131, "c": 6.129}, "sites": [["Cs", "8i", 0.3036, 0, 0], ["Ag", "8h", 0.3572, 0.3572, 0], ["O", "8j", 0.2144, 0.5, 0]], "relaxed_in": "r²SCAN+rVV10", "starting_structure": "a measured one from the Crystallography Open Database"}, "values": {"electron_mass_mₑ": 0.42, "electron_masses_by_direction_mₑ": {"in the ab plane": 0.32, "along c": 1.1}, "electron_density_of_states_mass_mₑ": 0.46, "effective_density_of_conduction_states_at_300_K_per_cm3": 7.8e+18, "conduction_bottom_at": "Γ", "distance_to_the_next_conduction_band_eV": 0.13, "hole_mass_mₑ": 2.8, "hole_masses_by_direction_mₑ": {"in the ab plane": 11, "along c": 1.1}, "hole_density_of_states_mass_mₑ": 3.9, "effective_density_of_valence_states_at_300_K_per_cm3": 1.9e+20, "valence_top_at": "Γ", "distance_to_the_next_valence_band_eV": 0.43}, "ground_state": {"method": "r²SCAN+rVV10", "program": "dft", "energy_above_hull_meV_per_atom": 0, "magnetic_order": "none"}, "notes_on_the_results": {"notes": ["The remaining notes are on the crystal's structure and ground state.", "The crystal's relaxation began in space group I4/m with 12 atoms in the primitive cell, and ended within 0.03 Å of the higher symmetry of space group I4/mmm.", "Learned potentials relaxed some other structures of this formula and put them higher, and DFT didn't calculate them, so one may still be lower."]}, "run_times": {"this_property": ["r²SCAN+rVV10 single point with band energies (12 atoms, 32 k-points, bands at 26 k-points): 13 s on 4 vCPUs (AMD EPYC).", "r²SCAN+rVV10 single point with band energies, 5 runs (12 atoms, 32 k-points): from 9 s (bands at 55 k-points) to 16 s (bands at 320 k-points) on 16 vCPUs (AMD EPYC), summing to 68 s.", "BoltzTraP2, band interpolation and Boltzmann transport (12 atoms, 5 bands, 368 irreducible k-points): 6 s on 4 vCPUs (Intel Xeon).", "Together these used 19 vCPU-minutes."]}}